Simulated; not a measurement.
{"formula": "AgGaSiS4", "space_group": "I-4", "property": "infrared spectrum", "method": {"name": "r²SCAN, from the harmonic vibrations at Γ and the Born charges", "program": "dft", "known_error": "In our tests of r²SCAN on 200 measured infrared and Raman lines of 41 crystals, half of the frequencies were within 1.6% and nine in ten within 7%, soft ones worst, but no intensity was compared with a measurement."}, "notes": ["By symmetry, the optical modes are 3A, seen in Raman spectra alone; and 5B + 5E, seen in both Raman and infrared spectra.", "Only a few kinds of bond are examined in naming a mode's motion, so it may also stretch others.", "The lines are at their harmonic, transverse frequencies. Stability away from Γ wasn't calculated. Intensities are areas, averaged over directions and for a mole of the formula as it's written. A relative one has the largest as 100, and is null where symmetry forbids the line. Brackets give the direction of the field that is absorbed. Only the main shares of the kinetic energy are given.", "The remaining notes are on the crystal's structure and ground state.", "r²SCAN puts Cu's and Ag's filled d levels too high, so such a compound's gap is typically 0.6 to 1.1 eV too narrow, and can close."], "values": {"infrared_active_lines": 10, "strongest_line_cm-1": 523, "its_intensity_km_per_mol": 964, "total_intensity_km_per_mol": 2553, "highest_polar_longitudinal_frequency_cm-1": 552, "lines": [{"frequency_cm-1": 63, "symmetry": "E (⊥ c)", "relative_intensity": 2, "raman_active": true, "kinetic_energy": "Ag 49%, S 38%"}, {"frequency_cm-1": 72, "symmetry": "B (∥ c)", "relative_intensity": 0, "raman_active": true, "kinetic_energy": "Ag 61%, Ga 26%"}, {"frequency_cm-1": 146, "symmetry": "E (⊥ c)", "relative_intensity": 6, "raman_active": true, "kinetic_energy": "S 47%, Ga 35%"}, {"frequency_cm-1": 197, "symmetry": "B (∥ c)", "relative_intensity": 21, "raman_active": true, "kinetic_energy": "S 67%, Ga 26%"}, {"frequency_cm-1": 204, "symmetry": "A", "relative_intensity": null, "raman_active": true, "kinetic_energy": "S 100%"}, {"frequency_cm-1": 221, "symmetry": "E (⊥ c)", "relative_intensity": 10, "raman_active": true, "kinetic_energy": "S 65%, Ga 16%"}, {"frequency_cm-1": 243, "symmetry": "B (∥ c)", "relative_intensity": 0, "raman_active": true, "kinetic_energy": "S 57%, Si 31%"}, {"frequency_cm-1": 292, "symmetry": "A", "relative_intensity": null, "raman_active": true, "kinetic_energy": "S 100%"}, {"frequency_cm-1": 353, "symmetry": "E (⊥ c)", "relative_intensity": 54, "raman_active": true, "kinetic_energy": "S 76%, Ga 20%"}, {"frequency_cm-1": 360, "symmetry": "B (∥ c)", "relative_intensity": 7, "raman_active": true, "kinetic_energy": "S 82%, Ga 16%"}, {"frequency_cm-1": 401, "symmetry": "A", "relative_intensity": null, "raman_active": true, "kinetic_energy": "S 100%"}, {"frequency_cm-1": 460, "symmetry": "B (∥ c)", "relative_intensity": 66, "raman_active": true, "kinetic_energy": "Si 56%, S 44%", "motion": "stretches Si–S"}, {"frequency_cm-1": 523, "symmetry": "E (⊥ c)", "relative_intensity": 100, "raman_active": true, "kinetic_energy": "Si 63%, S 37%", "motion": "stretches Si–S"}]}, "structure": {"cell": {"a": 5.735, "c": 9.425}, "sites": [["Ag", "2a", 0, 0, 0], ["Ga", "2b", 0, 0, 0.5], ["Si", "2c", 0, 0.5, 0.25], ["S", "8g", 0.2093, 0.253, 0.3617]], "relaxed_in": "r²SCAN", "starting_structure": "a calculated one from the Alexandria database"}, "ground_state": {"method": "r²SCAN", "program": "dft", "energy_above_hull_meV_per_atom": 0, "magnetic_order": "none"}, "notes_on_the_results": {"notes": ["The Born charges, as means over directions and each element's atoms, are 1.01 for Ag, 2.82 for Ga, 2.96 for Si and −1.70 for S. A line's dipole needn't follow from the mean Born charges, since their principal values run from −2.68 to −0.94 for S."]}, "run_times": {"this_property": ["r²SCAN DFPT Γ-point phonons, permittivity and Born charges with their ground state (7 atoms, 4×4×4 k-mesh, further k-points of its own for the field's response): 15 s on 16 vCPUs (AMD EPYC)."]}}